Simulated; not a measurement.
{"formula": "NdIr2Ge2", "space_group": "P4/nmm", "property": "electric field gradients and quadrupole couplings", "method": {"name": "r²SCAN", "program": "our DFT code", "known_error": "These runs use's own PAW data, which differ from the ground state's."}, "notes": ["The gradients are for atoms at rest. Vzz is the tensor's principal value of largest size. A coupling is the size of eQVzz/h, for the isotope's tabulated quadrupole moment Q (Stone, IAEA, INDC(NDS)-0833, 2021). A site's number counts its element's sites in the structure's order.", "Spin–orbit coupling is left out, which can move the gradients at and beside Ir. In our tests it moved some heavy elements' by next to nothing, and Bi's in Bi₂Se₃ by over half.", "In our tests on five metals of lanthanides with 4f in the core, each relaxed in both codes, our DFT code's and VASP's gradients at atoms other than the lanthanide and Pt differed by up to a quarter, and small ones and their asymmetries by more.", "Any hyperfine field from the 4f moments of Nd is left out.", "The remaining notes are on the crystal's structure and ground state.", "Nd is calculated as trivalent, with its 4f electrons held in the core, so their moment and levels are left out. Its PAW file is pslibrary's, regenerated with an added f projector that was set by agreement with VASP.", "The ground state's values with spin–orbit coupling are our DFT code's without it, plus the changes that VASP finds in r²SCAN, since our DFT code can't add it with our PAW files that hold 4f electrons in the core."], "caution": "Some of these results are doubtful; see the notes after them.", "values": {"sites": {"Nd": {"Vzz_1e21_V_per_m2": null}, "Ir1": {"Vzz_1e21_V_per_m2": 6.89, "asymmetry": 0.0, "Vzz_axis": "along c", "isotope": "191Ir", "quadrupole_coupling_size_MHz": 136, "highest_NQR_line_MHz": 68.0}, "Ir2": {"Vzz_1e21_V_per_m2": -3.66, "asymmetry": 0.0, "Vzz_axis": "along c (towards a neighbouring Ge)", "isotope": "191Ir", "quadrupole_coupling_size_MHz": 72.3, "highest_NQR_line_MHz": 36.1}, "Ge1": {"Vzz_1e21_V_per_m2": -4.66, "asymmetry": 0.0, "isotope": "73Ge", "quadrupole_coupling_size_MHz": 22.1, "highest_NQR_line_MHz": 3.68}, "Ge2": {"Vzz_1e21_V_per_m2": -5.32, "asymmetry": 0.0, "isotope": "73Ge", "quadrupole_coupling_size_MHz": 25.2, "highest_NQR_line_MHz": 4.2}}}, "structure": {"origin_choice": 2, "cell": {"a": 4.262, "c": 10.059}, "sites": [["Nd", "2c", 0.25, 0.25, 0.255], ["Ir", "2a", 0.75, 0.25, 0], ["Ir", "2c", 0.25, 0.25, 0.6263], ["Ge", "2b", 0.75, 0.25, 0.5], ["Ge", "2c", 0.25, 0.25, 0.8689]], "relaxed_in": "r²SCAN", "starting_structure": "a calculated one from the Materials Project"}, "ground_state": {"method": "r²SCAN", "program": "our DFT code", "energy_above_hull_meV_per_atom": 0, "magnetic_order_without_4f_moments": "none"}, "notes_on_the_results": {"notes": ["In 10²¹ V/m², Vzz comes out as +4.3 (asymmetry 0.00) at Nd. That isn't given as a value, since the 4f electrons are frozen as a round shell, which leaves out their own gradient.", "By Löwdin's projections in our DFT code, Ir1's d orbitals hold 8.10 electrons, and dxy + dx²−y² − (dxz + dyz)/2 − dz² is −0.21, with z along the axis of Vzz; Ir2's d orbitals hold 8.13 electrons, and dxy + dx²−y² − (dxz + dyz)/2 − dz² is −0.05, with z along the axis of Vzz. These counts move charge from anions to cations, so they compare only between sites with like neighbours, and to about 0.03 electron. A positive imbalance makes Vzz more positive, but uneven p orbitals, which aren't counted, often outweigh it.", "The gradient at Ir1 and Ir2 is less sure than the known error says.", "At Ge1 and Ge2, a coarser mesh of k-points may change the gradient by up to a quarter, or by 0.04 × 10²¹ V/m² where it is small."]}, "run_times": {"this_property": ["Our DFT code, r²SCAN single point with electric field gradients (10 atoms, 2,250 k-points): 2.0 min on 4 vCPUs (Intel Xeon).", "Our DFT code, r²SCAN single point with electric field gradients on a coarser k-mesh as a check (10 atoms, 1,024 k-points): 37 s on 4 vCPUs (Intel Xeon).", "Our DFT code, r²SCAN single point (10 atoms, 486 k-points): 23 s on 4 vCPUs (AMD EPYC).", "Together these used 12 vCPU-minutes."]}}